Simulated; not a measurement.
{"formula": "Cr5Ge3", "space_group": "I4/mcm", "property": "a calculation that gave no result", "of": "relaxed structure and ground state", "method": {"name": "MS2", "program": "VASP 6.6.1", "in_general": "The crystal is relaxed with density functional theory in VASP, a plane-wave PAW code, using MS2, a meta-GGA functional, with spin. DFT starts from a learned potential's guess (PET-MAD or PET-OMat) where that lies near the starting structure, and from the starting structure too where the guess goes far. A few collinear magnetic orders are tried wherever a moment survives, and the relaxation keeps the starting symmetry unless such an order lowers it. All this is at 0 K, for perfectly ordered crystals, without zero-point energy, spin–orbit coupling, a Hubbard U or long-range dispersion forces. VASP gives the energies, forces and stresses, and our own optimiser moves the atoms and the cell, with the stress corrected for the finite cutoff. In our tests, runs on one structure settled in states up to 0.17 eV per atom apart, and volumes were up to 8% too small."}, "notes": ["Its times may leave out other runs that it had begun."], "structure": {"relaxed_in": null, "starting_structure": "a calculated one from the Materials Project", "before_relaxation": {"space_group": "I4/mcm", "cell": {"a": 9.321, "c": 4.717}, "sites": [["Cr", "4b", 0, 0.5, 0.25], ["Cr", "16k", 0.0782, 0.2351, 0], ["Ge", "4a", 0, 0, 0.25], ["Ge", "8h", 0.1666, 0.6666, 0]]}}, "notes_on_the_results": {"notes": ["It was stopped before it finished."]}, "run_times": {"this_calculation": ["VASP, MS2 single point, 2 runs (16 atoms, light settings): 19 min (160 k-points) and 26 min (24 k-points, spin-polarised) on 4 vCPUs (AMD EPYC).", "VASP, MS2 single point, 66 runs (spin-polarised): from 12 min to 6.0 h (both of those: 16 atoms, 160 k-points, light settings) on 16 vCPUs, summing to 125 h.", "The learned potential PET-OMat, finite-difference Hessian to precondition DFT's relaxation, 9 runs: from 8 s (16 atoms) to 13 s (32 atoms) on 4 vCPUs (AMD EPYC), summing to 1.7 min.", "VASP, MS2 relaxation, 3 runs (16 atoms, spin-polarised): from 51 min (81 k-points, 5 steps) to 2.7 h (81 k-points, 6 steps) on 16 vCPUs, summing to 4.6 h.", "VASP, MS2 relaxation, 3 runs (16 atoms, spin-polarised): from 45 min (144 k-points, 3 steps) to 1.9 h (160 k-points, 5 steps) on 32 vCPUs, summing to 3.9 h.", "VASP, MS2 single point, unfinished, 11 runs (16 atoms, 160 k-points, spin-polarised, light settings): 6.0 h each on 16 vCPUs, summing to 66 h.", "VASP, MS2 single point, with its SCF unconverged, 11 runs (16 atoms, 160 k-points, spin-polarised, light settings): 3.0 to 5.8 h each on 16 vCPUs, summing to 55 h.", "VASP, check of an input that wasn't run, unfinished, 7 runs: 1 to 2 s each on 16 vCPUs, summing to 11 s.", "Together these used 4138 vCPU-hours."]}}